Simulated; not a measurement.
{"formula": "K6TcF12", "space_group": "P-1", "property": "effective masses", "method": {"name": "r²SCAN without spin–orbit coupling or phonons, as the bare bands' conductivity masses, averaged over each edge's carriers at 300 K", "program": "The DFT code and BoltzTraP2 26.3.1"}, "notes": ["A carrier's mass is the harmonic mean over directions.", "The distance to the next band is the least at one k-point, among the states within 0.1 eV of the edge.", "A density-of-states mass is that of one band with both spins which would hold as many carriers.", "The moments are held in their order, which a real crystal may have lost at 300 K. Another order, even of nearly the same energy, can halve or double a heavy mass.", "Values are capped at 50 mₑ. A heavier mass is only rough, and the interpolation's noise can make it far too light.", "Coordinates of k are in the reciprocal axes of the conventional cell.", "The remaining notes are on the crystal's structure and ground state.", "r²SCAN can choose the wrong magnetic order, or give one to a crystal that really has none."], "caution": "Some of these results are doubtful; see the notes after them.", "values": {"electron_mass_mₑ": "over 50", "electron_masses_by_direction_mₑ": {"at 13° from [1−1−1]": "over 50", "at 25° from the normal to the ab plane": "over 50", "at 16° from [110]": "over 50"}, "electron_density_of_states_mass_mₑ": 20, "effective_density_of_conduction_states_at_300_K_per_cm3": 2.2e+21, "conduction_bottom_at": "Γ", "distance_to_the_next_conduction_band_of_its_spin_eV": 4.14, "distance_to_the_conduction_bottom_of_the_other_spin_eV": 0.52, "hole_mass_mₑ": "over 50", "hole_masses_by_direction_mₑ": {"at 15° from [1−10]": "over 50", "at 11° from [01−1]": "over 50", "at 15° from [111]": "over 50"}, "hole_density_of_states_mass_mₑ": 20, "effective_density_of_valence_states_at_300_K_per_cm3": 2.2e+21, "valence_top_at": "near k = (0.12, 0.04, 0.32)", "distance_to_the_next_valence_band_of_its_spin_eV": 0.04, "distance_to_the_valence_top_of_the_other_spin_eV": 0.06}, "structure": {"cell": {"a": 6.972, "b": 7.152, "c": 7.603, "alpha": 69.72, "beta": 88.01, "gamma": 87.18}, "sites": [["K", "2i", 0.0934, 0.3646, 0.375], ["K", "2i", 0.3835, 0.7065, 0.8004], ["K", "2i", 0.4644, 0.7513, 0.3096], ["Tc", "1a", 0, 0, 0], ["F", "2i", 0.0019, 0.7944, 0.9018], ["F", "2i", 0.042, 0.8176, 0.24], ["F", "2i", 0.2589, 0.5257, 0.5878], ["F", "2i", 0.273, 0.014, 0.9581], ["F", "2i", 0.3373, 0.5376, 0.1436], ["F", "2i", 0.3658, 0.0465, 0.4735]], "relaxed_in": "r²SCAN", "starting_structure": "a calculated one from the Alexandria database"}, "ground_state": {"method": "r²SCAN", "program": "dft", "energy_above_hull_meV_per_atom": 77, "magnetic_order": "ferromagnetic", "kind_of_order_is_decided_in_this_method": false}, "notes_on_the_results": {"notes": ["The conduction band comes within 0.02 eV of its bottom at a point near k = (0.12, 0.04, 0.32) too.", "Electrons, whose edge lies at Γ: 500 mₑ at 13° from [1−1−1], 930 at 25° from the normal to the ab plane and 11000 at 16° from [110], with a harmonic mean of 950. Their band comes within 0.02 eV of that edge at a point near k = (0.12, 0.04, 0.32), where the gap counts as direct. Their density-of-states mass, that of one band with both spins which would hold as many carriers as all their valleys do, is 20.0 mₑ. At the edge's own wavevector, the next band of its spin lies 4.14 eV higher. Among the states within 0.1 eV of the edge, that vertical distance is no smaller. The other spin's edge lies about 0.52 eV higher.", "Holes, whose edge lies at a point near k = (0.12, 0.04, 0.32): 130 mₑ at 15° from [1−10], 210 at 11° from [01−1] and 570 at 15° from [111], with a harmonic mean of 210. Their density-of-states mass, that of one band with both spins which would hold as many carriers as all their valleys do, is 19.9 mₑ. At the edge's own wavevector, the next band of its spin lies 0.11 eV lower. Among the states within 0.1 eV of the edge, that vertical distance falls to about 0.04 eV. The other spin's edge lies about 0.06 eV lower.", "HSE06 puts the conduction bottom at zone-boundary point k = (0, 0, 0.5), so the electrons' masses may differ from these.", "HSE06 puts the valence top at zone-boundary point k = (0, 0, 0.5), so the holes' masses may differ from these.", "The gap of these bands, 0.34 eV, is well under HSE06's, 1.49, so their edges may be other states than the real ones, or have other shapes.", "The remaining notes are on the crystal's structure and ground state.", "The crystal's relaxation began in space group R-3 with 19 atoms in the primitive cell, and didn't keep that symmetry.", "The magnetic order is undecided, since the lowest states are too close to rank with confidence.", "Without a U, the gap in r²SCAN of a compound with moments on an open d shell can be several times too narrow."], "on_the_method": {"known_error": "We have no test on magnets or on bands as narrow as its electrons' and holes', whose masses depend strongly on the functional, and whose real carriers often hop as small polarons."}}, "run_times": {"this_property": ["r²SCAN single point with band energies, 5 runs (19 atoms, 120 k-points, spin-polarised): from 40 s (bands at 2 k-points) to 1.9 min (bands at 320 k-points) on 16 vCPUs (Intel Xeon), summing to 5.8 min.", "BoltzTraP2, band interpolation and Boltzmann transport (19 atoms, 27 bands, 76 irreducible k-points): 12 s on 4 vCPUs (AMD EPYC).", "Together these used 93 vCPU-minutes."]}}